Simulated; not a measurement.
{"formula": "CrNpO4(OH)2", "space_group": "P-1", "property": "magnetic ground state among collinear orders", "method": {"name": "r²SCAN+U (U = 1 eV on Cr and 1 eV on Np)", "program": "dft", "known_error": "On oxides and halides with a U in our tests, it told rightly whether a magnet has a net moment or is an antiferromagnet in 158 of 184, missed measured ordered moments by 0.3 μB on average, and gave an order to 10 of 11 that really have none."}, "notes": ["The moments are spins alone, and a site's is that within a sphere whose radius is about 0.4 of its atom's shortest bond.", "A label such as O2 counts that element's sites, in the structure's order.", "The values with spin–orbit coupling rest on a further run, with no atom moved and the spins started along c. All the others leave it out.", "In our tests on oxides, the gap in r²SCAN with a U missed measured ones by 0.5 eV on average, and was about as often too wide as too narrow.", "With spin–orbit coupling a gap in r²SCAN+U is usually too narrow, so it needn't be nearer the real one than the gap without."], "caution": "Some of these results are doubtful; see the notes after them.", "structure": {"cell": {"a": 4.924, "b": 5.08, "c": 5.404, "alpha": 63.29, "beta": 89.57, "gamma": 63.66}, "sites": [["Cr", "1a", 0, 0, 0], ["Np", "1f", 0.5, 0, 0.5], ["O", "2i", 0.0778, 0.5352, 0.2314], ["O", "2i", 0.2558, 0.8631, 0.7499], ["O", "2i", 0.3699, 0.8775, 0.2543], ["H", "2i", 0.1117, 0.4772, 0.7844]], "relaxed_in": "r²SCAN+U (U = 1 eV on Cr and 1 eV on Np)", "starting_structure": "a calculated one from the Alexandria database"}, "values": {"magnetic_order": "ferromagnetic", "kind_of_order_is_decided_in_this_method": true, "net_moment_μB_per_formula_unit": 3.0, "magnetisation_T": 0.33, "site_moments_μB": {"Cr": 2.35, "Np": 0.28, "O2": -0.05, "O3": -0.06}, "with_spin_orbit": {"sizes_of_spin_moments_μB": {"Cr": 2.35, "Np": 0.25}, "net_spin_moment_μB_per_formula_unit": 2.98}, "without_it_on_the_same_k_points": {"sizes_of_spin_moments_μB": {"Cr": 2.35, "Np": 0.28}, "net_spin_moment_μB_per_formula_unit": 3.0}, "list_of_orders": [{"order": "parallel spins", "energy_meV_per_magnetic_atom": 0}, {"order": "spins opposed in none of the Cr–Cr pairs at 4.92 Å, all at 5.08 Å and none at 5.40 Å", "energy_meV_per_magnetic_atom": 2.6}, {"order": "spins opposed in none of the Cr–Cr pairs at 4.92 Å, none at 5.08 Å and half at 5.40 Å", "energy_meV_per_magnetic_atom": 7.0}, {"order": "spins opposed in all of the Cr–Cr pairs at 4.92 Å, none at 5.08 Å and all at 5.40 Å", "energy_meV_per_magnetic_atom": 7.3}]}, "ground_state": {"method": "r²SCAN+U", "program": "dft", "energy_above_hull_meV_per_atom": 101}, "notes_on_the_results": {"notes": ["By their coarse meshes of k-points, the list's energies can be several meV off.", "The pairs that O bridges at over 140° are Cr–O–Np at 3.67 Å (142°).", "This is the lowest state found from ten collinear starts. The list's distances and energies, per Cr, are from rougher runs with fewer k-points, on the structure relaxed from parallel spins. With the full k-points, and relaxed only where that promised a gain, the best other state lies 2.6 meV per Cr higher. The list leaves out further states, from +10.0 up."]}}